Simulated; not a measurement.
{"formula": "Mg2CdSe3", "space_group": "Cc", "property": "point defect", "of": {"defect": "N on Se's site", "site": ["Se", "4a", 0.373, 0.2552, 0.6287]}, "method": {"name": "r²SCAN+rVV10 supercell at one k-point, searched from several starting structures in PBEsol, corrected for its size, and set against HSE06's band edges", "program": "VASP 6.6.1, with our DFT code for the band edges and the permittivity, and pydefect 0.10.1 for the correction", "known_error": "Twenty-four acceptors' levels were 0.26 eV from measured ones on average, and mostly too deep, and localised holes were up to 0.8 eV too deep; formation energies were 0.5 eV off for Schottky and Frenkel pairs, nearly all in halides, and a like calculation of neutral oxygen vacancies was 0.8 eV off."}, "notes": ["N₂ is taken as no richer than at 1000 K and 1 bar, and all else is at 0 K.", "The remaining notes are on the crystal's structure and ground state.", "The gap in r²SCAN+rVV10 is typically 20 to 30% too narrow, by our tests."], "caution": "Some of these results are doubtful; see the notes after them.", "structure": {"cell": {"a": 7.327, "b": 12.691, "c": 7.33, "beta": 109.48}, "sites": [["Mg", "4a", 0, 0.0828, 0], ["Mg", "4a", 0.0017, 0.2488, 0.5], ["Cd", "4a", 0.0019, 0.415, 0.001], ["Se", "4a", 0.3707, 0.0874, 0.1184], ["Se", "4a", 0.373, 0.2552, 0.6287], ["Se", "4a", 0.385, 0.4168, 0.129]], "relaxed_in": "r²SCAN+rVV10", "starting_structure": "a calculated one from the Alexandria database"}, "values": {"host_band_gap_eV": 2.88, "stable_charges": [2, 1, 0, -1], "transition_levels": [{"charges": "+2/+1", "above_valence_band_eV": 0.04, "below_conduction_band_eV": 2.84}, {"charges": "+1/0", "above_valence_band_eV": null, "below_conduction_band_eV": null}, {"charges": "0/-1", "above_valence_band_eV": 0.75, "below_conduction_band_eV": 2.14, "kind": "hole localised at the defect"}], "formation_energy_with_fermi_level_at_valence_band_top_eV": {"+3": 3.27, "+2": 2.89, "+1": 2.94, "0": 3.0, "-1": 3.74}, "formation_energy_with_fermi_level_in_mid_gap_eV": 2.3, "growth_for_these_energies": {"favours_the_defect": "most", "chemical_potentials_from_elements_at_0_K_eV": {"N": -1.03, "Se": -1.45}, "in_equilibrium_with": ["the phases into which the crystal would decompose, in its place", "elemental Cd", "N₂ gas at 1000 K and 1 bar", "solid CdSe from the Materials Project"]}, "unpaired_electrons": {"+2": 1, "+1": 0, "0": 1, "-1": 0}, "capture_of_a_carrier": {"charge_before": 0, "captures": "electron", "zero_phonon_line_eV": 2.14, "relaxation_energy_eV": 0.48, "mean_phonon_energy_meV": 36, "huang_rhys_factor": 13.4, "classical_barrier_to_nonradiative_capture_eV": 1.43, "emission_peak_if_radiative_eV": 1.66, "emission_width_at_300_K_eV": 0.4}}, "ground_state": {"method": "r²SCAN+rVV10", "program": "our DFT code", "energy_above_hull_meV_per_atom": 17, "magnetic_order": "none"}, "notes_on_the_results": {"notes": ["Charges from +3 to −1 were calculated, in a supercell of 48 atoms whose images lie 11.2 Å apart. There, at one mean-value k-point, away from Γ, VASP relaxed 21 defect structures with PBEsol, and then, with r²SCAN+rVV10, the best at each charge that the defect held. A relaxation stops, often at its first step in the second functional, once it is predicted to gain under 4 meV more in the first or 8 meV in the second, and that gain is counted. One that runs out of steps may have up to 50 meV left. The size correction (after Kumagai and Oba) uses a static permittivity of 7.5. Of three sites it is on the one that is lowest at a charge of −1, by 0.02 and 0.22 eV in PBEsol. Its other charges were started only there, and on another site its levels may differ.", "Aligned by the mean electrostatic potential, HSE06's valence-band top lies 0.31 eV below r²SCAN+rVV10's, and its conduction-band bottom 0.13 eV above r²SCAN+rVV10's, whose gap is 2.44 eV with the supercell's settings. Unless it is said below, a deep level stays put while those edges move, so its depth changes by that edge's shift.", "The level (+1/0) isn't settled, since if the localised hole comes out too deep, it comes out too near the valence band. The crossing (+1/−1) doesn't depend on that, and lies 0.40 eV above the valence-band top. At the level (0/−1) the hole is localised on a single N (one with 1 Cd and 3 Mg neighbours). Its energy is taken from the orbital that it empties, in the distorted cell with that orbital filled, since r²SCAN would spread it out, and moves with the valence-band top from r²SCAN to HSE06.", "At a charge of −1, it has 3 Mg at 2.02 Å and 1 Cd at 2.20 Å, where Se had 3 Mg at 2.57 Å and 1 Cd at 2.65 Å. At a charge of +1, it has 1 Se at 1.98 Å and 3 Mg at 2.09 Å, where Se had 3 Mg at 2.57 Å and 1 Cd at 2.65 Å (of which 1 Cd is now 4.37 Å away), and lies 1.1 Å off the site, and one Se atom has moved 1.3 Å towards the defect's site. At a charge of +2, with one unpaired electron and 77% of the atoms' spin on one Se and one N, it has 1 Se at 1.86 Å and 3 Mg at 2.16 Å, where Se had 3 Mg at 2.57 Å and 1 Cd at 2.65 Å (of which 1 Cd is now 4.42 Å away), and lies 1.1 Å off the site, and one Se atom has moved 1.5 Å towards the defect's site. At a charge of 0 the defect has the localised hole. 60% of its orbital is on one N, with 7% on one Cd nearby. The N's 3 bonds to Mg, of 2.02 Å, lengthen by between 0.09 and 0.15 Å, and its bond to Cd, of 2.20 Å, lengthens by 0.07 Å.", "These energies put the crystal 17 meV per atom above its competing phases of other formulas, which is within the functional's error, so it is taken as level with them, which narrows the chemical potentials' range or fixes them.", "At a charge of 0 the defect can capture an electron from the conduction-band bottom, which frees 2.14 eV. The atoms then move, by 3.3 amu^½ Å in mass-weighted distance, and give 0.48 eV to phonons, so the emission peaks at 1.66 eV. Of that relaxation, 0.14 eV is the correction for the cell's size, mostly for the ions' polarisation beyond it. The motion and its forces are only those within the cell. By the forces that set off that motion, the phonons' mean energy is 36 meV, and so the Huang–Rhys factor is 13. That makes the band 0.31 eV wide at half its height in the cold, and 0.40 eV at 300 K. The two states' parabolas cross 1.4 eV up, which is the classical barrier to capture without light. Any error in HSE06's gap passes into these energies. Stiff modes rule the phonons' mean energy, so the Huang–Rhys factor is a lower bound. In our tests in GaN, this method's emission peaks were 0.15 to 0.9 eV too low.", "That near the valence-band top, and at so high a charge, (+2/+1) may not lie in the gap at all, given the error of the correction for the cell's size.", "These numbers aren't settled, and are only for information. Counted from the valence-band top, the runs put the level (+1/0) at 0.06 eV.", "At a charge of +3, where it isn't stable, the last carriers may be the band's own, which only so small a cell holds near the defect. The level (+2/+1) lies inside r²SCAN's own valence band, and would leave the gap if it moved with that edge to HSE06's. The charge +1 is stable by only 0.01 eV, which is within this method's error, so it may not be stable at all. Only the nearest neighbours are listed, so longer bonds may be left out. HSE06 often makes so wide a gap too narrow, by a few tenths of an eV or, in the widest, by over 2 eV, so levels may lie further from one edge or both than is given, and one just inside the true gap may be missed. The edges' error also passes into the formation energies of charged states, and of those with a shallow or localised carrier."]}, "run_times": {"this_property": ["Our DFT code, r²SCAN single point, 2 runs (12 atoms): 19 s (36 k-points) and 56 s (5×5×5 k-mesh) on 4 vCPUs (Intel Xeon).", "Our DFT code, r²SCAN single point with band energies, 2 runs (12 atoms, 36 k-points): 28 s (bands at 13 k-points) and 73 s (bands at 78 k-points) on 4 vCPUs (Intel Xeon).", "Our DFT code, HSE06 single point with band energies (12 atoms, 36 k-points, bands at 1 k-point): 2.1 min on 16 vCPUs (AMD EPYC).", "Our DFT code, r²SCAN single point with band energies (12 atoms, 4×4×4 k-mesh, bands at 4 k-points): 20 s on 4 vCPUs (AMD EPYC).", "Our DFT code, r²SCAN DFPT Γ-point phonons, permittivity and Born charges with their ground state (12 atoms, 60 k-points, further k-points of its own for the field's response): 1.8 min on 16 vCPUs (AMD EPYC).", "pydefect, finite-size charge corrections, 31 runs: 2 to 3 s each on 4 vCPUs (AMD EPYC), summing to 77 s.", "Its runs, timed or not, include those on the perfect crystal, and any on an element, but not those behind its hull of competing phases."]}}